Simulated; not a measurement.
{"material": "AlN with Ca on 25% of the cation sites and Si on 25% of the cation sites, stress-free", "series": ["AlN with 12 X on cation sites and 12 Si on cation sites, in a cell of 48 formula units, stress-free: the element X changes", "AlN with 12 Ca on cation sites and 12 X on cation sites, in a cell of 48 formula units, stress-free: the element X changes", "AlN with n Ca on cation sites and n Si on cation sites, in a cell of 48 formula units, stress-free: the number n changes"], "method": "Plane-wave PAW DFT in our DFT code, with static nuclei, in a neutral periodic cell of 48 formula units, Al24Ca12Si12N48. Structures were searched with the learned potential PET-MAD, which also proposed the steps, and relaxed on r²SCAN+rVV10's forces at the k-point (¼, ¼, ¼). Values in r²SCAN, PBEsol and LDA are each relaxed again in that functional, on its own lattice, and HSE06's are single points on the r²SCAN+rVV10 structures. Energies, gaps and charges are taken on four k-points that include Γ, after a search for lower electronic states, which also tries spin in the main method, and in the others if the gap is narrow. A gap is between the last filled and the first empty level there, a defect's included. The smooth cutoff is centred at 570 eV, or 510 eV in HSE06. The cell's size and c/a are free, and it keeps its hexagonal or cubic shape. The cations are in one fixed quasi-random arrangement. Coordinations are Hoppe's effective ones, with their weighted bond lengths. The layered structure is the wurtzite's own cell, relaxed with each column's mean buckling held at zero, so it needn't be a minimum. Rock salt and zinc blende have a quasi-random arrangement of their own. Two cells' levels are lined up by the mean electrostatic potential at their N atoms. There is no vibrational, surface or interface energy.", "known_errors": ["The checks against measurements give mean differences, for r²SCAN+rVV10 unless another method is named. Our marks were set beforehand. A value's is in brackets, and changes between compositions or stresses have to be within 50% of their size, with 80% going the right way.", "The lattice constant a, against AlScN and GaScN films: 0.8% off on 13 values (mark 1%); the changes are 31% off; 9 of 9 go the right way. This met our marks.", "The ratio c/a, against AlScN, AlBN, GaScN and ZnMgO films: 0.9% off on 20 values (mark 1.5%); the changes are 33% off; 12 of 12 go the right way. This met our marks.", "The HSE06 gap, against AlScN, AlBN, AlYN and ZnMgO films: 12% off on 13 values (mark 10%); the changes are 39% off; 7 of 8 go the right way. This missed our marks.", "The dopant's share past which rock salt is lower than wurtzite, against where it first appears in films: 33% off on 4 values (mark 25%). This missed our marks. It's 49% against 35 to 40% in AlScN, 37% against 58% in ZnMgO, and 19% against 30% in AlCrN.", "Other dopants weren't checked, nor the effects of vacancies or strain.", "VASP's r²SCAN+rVV10 differs by 1% on 7 energies (of 339 meV per formula unit on average).", "In undoped crystals, on 33 energies (of 350 meV per formula unit on average), the differences from the RPA are 3% for r²SCAN+rVV10, 5% for r²SCAN, 9% for PBEsol, 6% for LDA and 4% for HSE06.", "A doped cell's stress-free phases are searched twice, the second time harder. So a lower form may remain.", "Another quasi-random arrangement of the dopants changed 36 energies between phases by 5% on average, and 27 meV per formula unit at most."], "energy_over_the_wurtzite_phase_meV_per_formula_unit": {"layered hexagonal (held flat)": {"r²SCAN+rVV10": 318.6, "r²SCAN": 324.3, "PBEsol": 270.5, "LDA": 268.7, "HSE06": 315.9, "methods_agree_on_the_sign": "yes"}, "zinc blende": {"r²SCAN+rVV10": 120.4, "r²SCAN": 120.4, "PBEsol": 108.2, "LDA": 109.9, "HSE06": 121.5, "methods_agree_on_the_sign": "yes"}}, "lowest_of_these": {"r²SCAN+rVV10": "wurtzite", "r²SCAN": "wurtzite", "PBEsol": "wurtzite", "LDA": "wurtzite", "HSE06": "wurtzite"}, "changes": {"from": "AlN, stress-free", "the layered hexagonal (held flat) phase's energy over the wurtzite phase's, in meV per formula unit": {"r²SCAN+rVV10": 101.2, "r²SCAN": 96.9, "PBEsol": 85.8, "LDA": 87.5, "HSE06": 100.0, "methods_agree_on_the_sign": "yes"}, "the zinc blende phase's energy over the wurtzite phase's, in meV per formula unit": {"r²SCAN+rVV10": 72.5, "r²SCAN": 72.1, "PBEsol": 63.7, "LDA": 64.8, "HSE06": 69.2, "methods_agree_on_the_sign": "yes"}, "the wurtzite phase's gap, in eV": {"r²SCAN+rVV10": -2.3, "r²SCAN": -2.29, "PBEsol": -2.02, "LDA": -2.18, "HSE06": -2.27, "methods_agree_on_the_sign": "yes"}, "the wurtzite phase's last filled and first empty levels, in eV": {"HSE06": [1.23, -1.04]}}, "phases": {"wurtzite": {"search": "PET-MAD relaxed 51 starts, of which 51 kept this phase, and r²SCAN+rVV10 refined 2.", "r²SCAN+rVV10": {"a_A": 3.238, "c_A": 5.075, "c_over_a": 1.567, "mean_u": 0.389, "least_and_most_buckling_of_a_column_A": [0.14, 0.84], "volume_per_cation_site_A3": 23.04, "by_element": {"Al": {"coordination": 3.8, "bond_A": 1.899, "bader_charge_e": 2.49}, "Ca": {"coordination": 4.1, "bond_A": 2.286, "bader_charge_e": 1.44}, "Si": {"coordination": 3.6, "bond_A": 1.757, "bader_charge_e": 3.11}, "N": {"coordination": 2.9, "bond_A": 1.847, "bader_charge_e": -2.38}}}, "r²SCAN": {"a_A": 3.243, "c_A": 5.085}, "PBEsol": {"a_A": 3.244, "c_A": 5.073}, "LDA": {"a_A": 3.216, "c_A": 5.028}, "gap_eV": {"r²SCAN+rVV10": 2.59, "r²SCAN": 2.61, "PBEsol": 2.09, "LDA": 2.24, "HSE06": 3.36}}, "layered hexagonal (held flat)": {"r²SCAN+rVV10": {"a_A": 3.409, "c_A": 4.451, "c_over_a": 1.306, "mean_u": 0.5, "least_and_most_buckling_of_a_column_A": [0.0, 0.0], "volume_per_cation_site_A3": 22.39, "by_element": {"Al": {"coordination": 4.0, "bond_A": 1.928, "bader_charge_e": 2.5}, "Ca": {"coordination": 4.6, "bond_A": 2.29, "bader_charge_e": 1.43}, "Si": {"coordination": 3.7, "bond_A": 1.778, "bader_charge_e": 3.08}, "N": {"coordination": 3.2, "bond_A": 1.878, "bader_charge_e": -2.37}}}, "r²SCAN": {"a_A": 3.408, "c_A": 4.5}, "PBEsol": {"a_A": 3.428, "c_A": 4.378}, "LDA": {"a_A": 3.403, "c_A": 4.317}, "gap_eV": {"r²SCAN+rVV10": 2.34, "r²SCAN": 2.35, "PBEsol": 1.96, "LDA": 2.13, "HSE06": 3.06}, "last_filled_and_first_empty_levels'_shifts_from_the_wurtzite_phase_eV": {"HSE06": [0.19, -0.11]}}, "rock salt": {"search": "PET-MAD relaxed 27 starts, of which 0 kept this phase, and r²SCAN+rVV10 refined 2.", "not_found": "In r²SCAN+rVV10 it distorted past our own limit of 0.40 Å rms. It ended 0.74 Å rms from that lattice's sites. That end lies at +319.2 meV per formula unit from the wurtzite phase."}, "zinc blende": {"search": "PET-MAD relaxed 51 starts, of which 51 kept this phase, and r²SCAN+rVV10 refined 2.", "r²SCAN+rVV10": {"a_A": 4.521, "volume_per_cation_site_A3": 23.1, "by_element": {"Al": {"coordination": 3.7, "bond_A": 1.898, "bader_charge_e": 2.48}, "Si": {"coordination": 3.7, "bond_A": 1.772, "bader_charge_e": 3.1}, "Ca": {"coordination": 3.9, "bond_A": 2.246, "bader_charge_e": 1.42}, "N": {"coordination": 3.0, "bond_A": 1.859, "bader_charge_e": -2.37}}}, "r²SCAN": {"a_A": 4.529}, "PBEsol": {"a_A": 4.526}, "LDA": {"a_A": 4.487}, "gap_eV": {"r²SCAN+rVV10": 2.2, "r²SCAN": 2.24, "PBEsol": 1.73, "LDA": 1.77, "HSE06": 2.9}, "last_filled_and_first_empty_levels'_shifts_from_the_wurtzite_phase_eV": {"HSE06": [0.28, -0.18]}}}, "r²SCAN+rVV10_structure_of_the_wurtzite_phase": {"cell_A": [[9.714, 0.0, 0.0], [0.0, 11.217, 0.0], [0.0, 0.0, 10.149]], "fractional_positions": {"Al": "0.9958 0.9939 0.9989; 0.1716 0.2515 0.0009; 0.9880 0.0055 0.5000; 0.1537 0.2502 0.5067; 0.9845 0.1715 0.7521; 0.1445 0.4082 0.7499; 0.9855 0.6613 0.2500; 0.0027 0.5041 0.5070; 0.0005 0.6584 0.7461; 0.3369 0.1685 0.2597; 0.5081 0.4211 0.2230; 0.5039 0.2522 0.4948; 0.5105 0.9272 0.2586; 0.5211 0.9051 0.7534; 0.8262 0.2667 0.9939; 0.6735 0.0016 0.5001; 0.8365 0.2526 0.5045; 0.6721 0.1673 0.7456; 0.8337 0.4227 0.7438; 0.6730 0.5046 0.0151; 0.8189 0.9178 0.2654; 0.6608 0.5027 0.4999; 0.8357 0.7560 0.5006; 0.6721 0.6670 0.7421", "Ca": "0.9901 0.1684 0.2288; 0.1684 0.4271 0.2450; 0.1567 0.9105 0.2338; 0.1438 0.9041 0.7520; 0.3491 0.9961 0.9836; 0.3336 0.9919 0.4956; 0.3360 0.1674 0.7325; 0.5255 0.3992 0.7760; 0.3299 0.4982 0.9916; 0.3433 0.6703 0.7368; 0.6944 0.0122 0.0035; 0.8285 0.7549 0.9889", "Si": "0.9924 0.4979 0.9961; 0.1720 0.7398 0.0143; 0.1506 0.7525 0.4989; 0.5084 0.2556 0.0182; 0.5005 0.7433 0.0000; 0.3392 0.6654 0.2593; 0.3307 0.4508 0.5274; 0.5115 0.7591 0.4956; 0.6639 0.1736 0.2601; 0.8212 0.4256 0.2519; 0.6634 0.6709 0.2596; 0.8370 0.9272 0.7384", "N": "0.9505 0.9820 0.1699; 0.1932 0.2427 0.1788; 0.9942 0.1700 0.4514; 0.1686 0.4227 0.4671; 0.9647 0.0185 0.6786; 0.1315 0.2553 0.6904; 0.9936 0.1683 0.9498; 0.1242 0.4084 0.9437; 0.9566 0.5050 0.1726; 0.1701 0.7027 0.1883; 0.0005 0.6638 0.4359; 0.1284 0.8980 0.4628; 0.9916 0.5000 0.6903; 0.1442 0.7213 0.6598; 0.0340 0.6458 0.9404; 0.1453 0.8872 0.9874; 0.3576 0.0084 0.2232; 0.5125 0.2431 0.2035; 0.3283 0.1969 0.4476; 0.4917 0.4229 0.4520; 0.3548 0.9696 0.7288; 0.5326 0.2356 0.6650; 0.3562 0.2137 0.9504; 0.5295 0.4056 0.0201; 0.3664 0.5248 0.2165; 0.5090 0.7449 0.1907; 0.3359 0.7070 0.4316; 0.5355 0.8995 0.4374; 0.3200 0.4686 0.6927; 0.5367 0.7557 0.6612; 0.3348 0.6988 0.9643; 0.5431 0.8767 0.9381; 0.6673 0.0214 0.2259; 0.7920 0.2811 0.1872; 0.6740 0.1748 0.4325; 0.8346 0.4227 0.4275; 0.6796 0.9974 0.6927; 0.8279 0.2602 0.6945; 0.6574 0.2021 0.9332; 0.8347 0.4348 0.9382; 0.6772 0.5180 0.2105; 0.8121 0.7468 0.2207; 0.6526 0.6676 0.4335; 0.8304 0.9165 0.4487; 0.6925 0.5154 0.6769; 0.8384 0.7601 0.6956; 0.6241 0.6439 0.9303; 0.8645 0.9261 0.8989"}}, "run_times": ["one phase's search with PET-MAD, and its r²SCAN+rVV10 relaxations in our DFT code, 6 runs (96 atoms): 173 to 715 s each on 8 vCPUs (AMD EPYC, Intel Xeon).", "one route's r²SCAN+rVV10 relaxations and elastic bands in our DFT code, with starts and steps from PET-MAD (96 atoms): 1,671 s on 8 vCPUs (AMD EPYC).", "r²SCAN+rVV10 single points in our DFT code, with a search for lower electronic states and Bader charges (96 atoms): 274 s on 16 vCPUs (AMD EPYC).", "the phases, bands and saddle relaxed again in r²SCAN, in our DFT code, with steps from PET-MAD (96 atoms): 482 s on 8 vCPUs (AMD EPYC).", "r²SCAN single points in our DFT code, with a search for lower electronic states (96 atoms): 62 s on 16 vCPUs (AMD EPYC).", "the phases, bands and saddle relaxed again in PBEsol, in our DFT code, with steps from PET-MAD (96 atoms): 553 s on 8 vCPUs (AMD EPYC).", "PBEsol single points in our DFT code, with a search for lower electronic states (96 atoms): 44 s on 16 vCPUs (AMD EPYC).", "the phases, bands and saddle relaxed again in LDA, in our DFT code, with steps from PET-MAD (96 atoms): 591 s on 8 vCPUs (AMD EPYC).", "LDA single points in our DFT code, with a search for lower electronic states (96 atoms): 43 s on 16 vCPUs (AMD EPYC).", "HSE06 single points in our DFT code, with a search for lower electronic states (96 atoms): 45 s on one H200."]}